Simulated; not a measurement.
{"formula": "(UO2)2(C2O4)(OH)2·2H2O", "space_group": "P-1", "property": "Seebeck coefficient against doping and temperature", "of": {"carriers": "electrons"}, "method": {"name": "Boltzmann equation at a constant relaxation time, on HSE06's bands with spin–orbit coupling, as our own script fitted them to its levels and r²SCAN's", "program": "The DFT code and BoltzTraP2 26.3.1", "known_error": "In our only tests with gaps over 1 eV in r²SCAN, on three oxides and TiCoSb, whose gaps reach 2.2 eV, it fell short of all 14 measured coefficients, typically by a third."}, "notes": ["BoltzTraP2 interpolated the bands from 247 k-points that symmetry leaves distinct, and misses further points near the edges by about 1 meV.", "Each mass is that of one parabolic band with as many electrons and the same conductivity or Seebeck coefficient.", "While one sign of carrier conducts, the coefficient depends on how the relaxation time changes with energy, and not on its length. The second set of values has scattering in proportion to the density of states, which in doped crystals missed measurements by more, nearly always falling short, and sometimes had the wrong sign.", "Doping only moves the Fermi level in the static crystal's bands, which is crude at 10²¹ per cm³. Phonon drag and polarons are left out, and whether the crystal can be so doped or so heated isn't calculated.", "The remaining notes are on the crystal's structure and ground state.", "Where empty 5f levels set the gap, that in r²SCAN+rVV10 can be far narrower than a hybrid functional's, and we haven't tested it against measurement.", "With spin–orbit coupling a gap in r²SCAN+rVV10 is usually too narrow, so it needn't be nearer the real one than the gap without."], "caution": "Some of these results are doubtful; see the notes after them.", "structure": {"cell": {"a": 5.465, "b": 6.027, "c": 7.703, "alpha": 85.43, "beta": 90.59, "gamma": 83.55}, "sites": [["U", "2i", 0.1363, 0.1539, 0.297], ["H", "2i", 0.0304, 0.647, 0.3149], ["H", "2i", 0.1453, 0.3984, 0.8478], ["H", "2i", 0.2955, 0.7498, 0.4993], ["C", "2i", 0.476, 0.1156, 0.9511], ["O", "2i", 0.0221, 0.467, 0.7601], ["O", "2i", 0.1151, 0.9165, 0.8276], ["O", "2i", 0.1251, 0.8038, 0.4651], ["O", "2i", 0.3282, 0.2576, 0.0205], ["O", "2i", 0.3797, 0.2402, 0.4232], ["O", "2i", 0.4165, 0.854, 0.189]], "relaxed_in": "r²SCAN+rVV10", "starting_structure": "a measured one from the Crystallography Open Database"}, "values": {"net_doping_per_cm3": [1e+18, 1e+19, 1e+20, 1e+21], "seebeck_coefficient_microvolt_per_K": {"300 K": [-822, -624, -425, -223], "600 K": [-849, -651, -452, -251], "900 K": [-865, -666, -468, -267]}, "seebeck_coefficient_with_scattering_by_density_of_states_microvolt_per_K": {"300 K": [-829, -630, -432, -230], "600 K": [-849, -650, -452, -250], "900 K": [-861, -663, -464, -263]}, "seebeck_coefficient_by_axis_microvolt_per_K": {"best conducting": {"300 K": [-821, -623, -424, -222], "600 K": [-848, -650, -451, -250], "900 K": [-864, -666, -467, -266]}, "second": {"300 K": [-832, -634, -435, -234], "600 K": [-859, -661, -462, -261], "900 K": [-873, -675, -476, -276]}, "third": {"300 K": [-837, -639, -440, -240], "600 K": [-862, -663, -465, -264], "900 K": [-873, -675, -476, -275]}}, "conductivity_over_relaxation_time_1e18_per_ohm_m_s": {"300 K": [0.00049, 0.0049, 0.049, 0.46], "600 K": [0.00027, 0.0027, 0.027, 0.25], "900 K": [0.00018, 0.0018, 0.018, 0.17]}, "conductivity_over_relaxation_time_by_axis_1e18_per_ohm_m_s": {"best conducting": {"300 K": [0.0014, 0.014, 0.14, 1.3], "600 K": [0.00074, 0.0074, 0.074, 0.7], "900 K": [0.00049, 0.0049, 0.049, 0.47]}, "second": {"300 K": [6.1e-05, 0.00061, 0.0061, 0.057], "600 K": [3.6e-05, 0.00036, 0.0036, 0.034], "900 K": [2.5e-05, 0.00025, 0.0025, 0.024]}, "third": {"300 K": [4.6e-05, 0.00046, 0.0046, 0.044], "600 K": [2.8e-05, 0.00028, 0.0028, 0.027], "900 K": [2e-05, 0.0002, 0.002, 0.019]}}, "fermi_level_above_the_conduction_band_bottom_eV": {"300 K": [-0.22, -0.16, -0.1, -0.04], "600 K": [-0.47, -0.35, -0.23, -0.11], "900 K": [-0.73, -0.55, -0.37, -0.19]}, "conductivity_mass_in_electron_masses": {"300 K": [57, 57, 57, 61], "600 K": [100, 100, 110, 110], "900 K": [160, 160, 160, 160]}, "seebeck_mass_in_electron_masses": {"300 K": [13, 13, 13, 12], "600 K": [7.9, 7.8, 7.8, 7.4], "900 K": [5.9, 5.9, 5.9, 5.6]}, "highest_power_factor_over_relaxation_time_1e10_W_per_m_K2_s": {"300 K": 2.3, "600 K": 1.6, "900 K": 1.2}, "doping_at_that_power_factor_per_cm3": {"300 K": 1e+21, "600 K": 1e+21, "900 K": 1e+21}, "seebeck_coefficient_at_that_power_factor_microvolt_per_K": {"300 K": -223, "600 K": -251, "900 K": -267}, "gap_of_these_bands_eV": 4.06}, "ground_state": {"method": "r²SCAN+rVV10", "program": "dft", "energy_above_hull_meV_per_atom": 43, "magnetic_order": "none"}, "notes_on_the_results": {"notes": ["The electrons are so heavy that they may hop rather than move in bands, which the calculation assumes.", "The bands are r²SCAN's, corrected by a fit to HSE06's own levels at 40 k-points. Near the edges the fit misses a point that is left out of it by about 4 meV, on average.", "The bands have a gap of 4.06 eV, against a gap of 2.27 eV in r²SCAN with spin–orbit coupling. HSE06 places f bands only roughly, so these results would be unreliable if the narrow f bands of U lay near a band edge, which this calculation doesn't tell.", "Within 0.3 eV of their bottom, the conduction bands have minima at the zone-boundary point k = (0.5, 0.5, 0) (one valley), at the zone-boundary point k = (0.5, 0, 0) (one valley, 0.04 eV higher), at the zone-boundary point k = (0, 0.5, 0) (one valley, 0.15 eV higher) and at the zone-boundary point k = (0.5, 0.5, 0.5) (one valley, 0.16 eV higher). Here k is in the reciprocal axes of the conventional cell. Valleys with a barrier of under 15 meV between them count as one.", "The electrons are so heavy that their band is probably the f band of U, so these values are unreliable.", "The values without an axis are for grains of all orientations side by side. In so low a symmetry the axes are the conductivity's principal ones, which are found anew at each doping and temperature. It can conduct under 5% as well along the second and along the third as it does at best, so the coefficient there is of little use.", "The highest power factor is sought among the dopings of 10¹⁷ to 10²¹ per cm³ that give the coefficient the carriers' own sign, and leave the Fermi level within 0.5 eV of the gap. At 300, 600 and 900 K it is still rising at one of those limits."]}, "run_times": {"this_property": ["r²SCAN single point (22 atoms, 36 k-points): 12 s on 4 vCPUs (AMD EPYC).", "r²SCAN single point (22 atoms, 168 k-points): 15 s on 16 vCPUs (AMD EPYC).", "r²SCAN single point with band energies, 3 runs (22 atoms, 36 k-points): from 8 s (bands at 30 k-points) to 13 s (bands at 145 k-points) on 16 vCPUs (AMD EPYC), summing to 31 s.", "r²SCAN+SOC single point with band energies, 5 runs (22 atoms, 36 k-points): from 13 s (bands at 10 k-points) to 73 s (bands at 101 k-points) on 16 vCPUs, summing to 3.1 min.", "Gaussian-process model of a hybrid's correction to the bands, 3 runs: 2 s each on 4 vCPUs (AMD EPYC), summing to 6 s.", "HSE06+SOC single point with band energies, 2 runs (22 atoms, 18 k-points, light settings): 12 min (bands at 12 k-points) and 25 min (bands at 18 k-points) on 16 vCPUs.", "BoltzTraP2, band interpolation and Boltzmann transport (22 atoms, 15 bands, 247 irreducible k-points): 4 s on 4 vCPUs (AMD EPYC).", "BoltzTraP2, band interpolation and search for valleys (22 atoms, 15 bands, 247 irreducible k-points): 2 s on 4 vCPUs (AMD EPYC).", "Together these used 11 vCPU-hours."]}}